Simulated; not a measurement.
{"formula": "Cu2CdSiSe2S2", "space_group": "C2", "property": "point defect", "of": {"defect": "N on Se's site"}, "method": {"name": "r²SCAN supercell at one k-point, searched from several starting structures in PBEsol, corrected for its size, and set against HSE06's band edges", "program": "VASP 6.6.1, with our DFT code for the band edges and the permittivity, and pydefect 0.10.1 for the correction", "known_error": "Twenty-four acceptors' levels were 0.26 eV from measured ones on average, and mostly too deep, and localised holes were up to 0.8 eV too deep; formation energies were 0.5 eV off for Schottky and Frenkel pairs, nearly all in halides, and a like calculation of neutral oxygen vacancies was 0.8 eV off."}, "notes": ["Charges from +1 to −1 were calculated, in a supercell of 48 atoms whose images lie 10.3 Å apart. There, at one mean-value k-point, away from Γ, VASP relaxed eight defect structures with PBEsol, and then, with r²SCAN, the best at each charge that the defect held. A relaxation stops, often at its first step in the second functional, once it is predicted to gain under 4 meV more in the first or 8 meV in the second, and that gain is counted. One that runs out of steps may have up to 50 meV left. The size correction (after Kumagai and Oba) uses a static permittivity of 9.6 to 10.7 by axis.", "N₂ is taken as no richer than at 1000 K and 1 bar, and all else is at 0 K.", "Only the nearest neighbours are listed, so longer bonds may be left out.", "The remaining notes are on the crystal's structure and ground state.", "r²SCAN puts Cu's and Ag's filled d levels too high, so such a compound's gap is typically 0.6 to 1.1 eV too narrow, and can close."], "caution": "Some of these results are doubtful; see the notes after them.", "values": {"host_band_gap_eV": 1.86, "stable_charges": [0, -1], "further_charges_may_be_stable": true, "transition_levels": [{"charges": "0/-1", "above_valence_band_eV": 0.45, "below_conduction_band_eV": 1.41, "kind": "hole localised at the defect"}], "formation_energy_with_fermi_level_at_valence_band_top_eV": {"0": 3.23, "-1": 3.69}, "formation_energy_with_fermi_level_in_mid_gap_eV": 2.75, "growth_for_these_energies": {"favours_the_defect": "most", "chemical_potentials_from_elements_at_0_K_eV": {"N": -1.98, "Se": -0.63}, "in_equilibrium_with": ["the phases into which the crystal would decompose, in its place", "solid CdSe from the Materials Project", "solid Cu₄Si from our own calculations", "solid Cd₄SiSe₆ from the Materials Project", "solid Cu₂CdSiSe₄ from the Materials Project", "solid Si₃N₄ from the Materials Project"]}, "unpaired_electrons": {"0": 1, "-1": 0}, "capture_of_a_carrier": {"charge_before": 0, "captures": "electron", "zero_phonon_line_eV": 1.41, "relaxation_energy_eV": 0.16, "mean_phonon_energy_meV": 42, "huang_rhys_factor": null, "classical_barrier_to_nonradiative_capture_eV": 2.5, "emission_peak_if_radiative_eV": 1.25, "emission_width_at_300_K_eV": 0.23}}, "structure": {"cell": {"a": 11.878, "b": 5.59, "c": 5.598, "beta": 117.18}, "sites": [["Cu", "4c", 0.2504, 0, 0.2791], ["Cd", "2a", 0, 0.4972, 0], ["Si", "2b", 0, 0.018, 0.5], ["Se", "4c", 0.1342, 0.7866, 0.8546], ["S", "4c", 0.1269, 0.2277, 0.4059]], "relaxed_in": "r²SCAN", "starting_structure": "a calculated one from the Open Quantum Materials Database"}, "ground_state": {"method": "r²SCAN", "program": "our DFT code", "energy_above_hull_meV_per_atom": 12, "magnetic_order": "none"}, "notes_on_the_results": {"notes": ["Aligned by the mean electrostatic potential, HSE06's valence-band top lies 0.65 eV below r²SCAN's, and its conduction-band bottom 0.13 eV above r²SCAN's, whose gap is 1.08 eV with the supercell's settings. Unless it is said below, a deep level stays put while those edges move, so its depth changes by that edge's shift.", "At the level (0/−1) the hole is localised on a pair of Cu that were 3.23 Å apart. Its energy is taken from the orbital that it empties, in the distorted cell with that orbital filled, since r²SCAN would spread it out, and moves with the valence-band top from r²SCAN to HSE06. It isn't known whether the defect can turn positive, since no starting structure put a second hole into the first one's distortion.", "At a charge of −1, it has 1 Si at 1.68 Å, 2 Cu at 1.98 Å and 1 Cd at 2.23 Å, where Se had 1 Si at 2.29 Å, 2 Cu at 2.44 Å and 1 Cd at 2.65 Å, and lies 0.3 Å off the site. At a charge of 0 the defect has the localised hole. It is shared by two Cu, which close from 3.23 to 2.84 Å and hold 32% of its orbital each.", "These energies put the crystal 12 meV per atom above its competing phases of other formulas, which is within the functional's error, so it is taken as level with them, which narrows the chemical potentials' range or fixes them.", "At a charge of 0 the defect can capture an electron from the conduction-band bottom, which frees 1.41 eV. The atoms then move, by 3.8 amu^½ Å in mass-weighted distance, and give 0.16 eV to phonons, so the emission peaks at 1.25 eV. Of that relaxation, 0.07 eV is the correction for the cell's size, mostly for the ions' polarisation beyond it. The motion and its forces are only those within the cell. By the forces that set off that motion, the phonons' mean energy is 42 meV, and so the Huang–Rhys factor is 3.8. That makes the band 0.19 eV wide at half its height in the cold, and 0.23 eV at 300 K. The two states' parabolas cross 2.5 eV up, which is the classical barrier to capture without light. Any error in HSE06's gap passes into these energies. Stiff modes rule the phonons' mean energy, and far softer ones the atoms' motion, so that Huang–Rhys factor can't be trusted. In our tests in GaN, this method's emission peaks were 0.15 to 0.9 eV too low."]}, "run_times": {"this_property": ["Our DFT code, r²SCAN single point (8 atoms, 60 k-points): 9 s on 4 vCPUs (Intel Xeon 6975P-C).", "Our DFT code, HSE06 single point with band energies (8 atoms, 5×5×5 k-mesh, bands at 2 k-points): 2.1 min on 16 vCPUs (AMD EPYC).", "Our DFT code, r²SCAN single point with band energies (8 atoms, 128 k-points, bands at 4 k-points): 16 s on 4 vCPUs (AMD EPYC).", "Our DFT code, r²SCAN DFPT Γ-point phonons, permittivity and Born charges with their ground state (8 atoms, 128 k-points, 363-point k-mesh for the density and further k-points of its own for the field's response): 6.0 min on 4 vCPUs (Intel Xeon 6975P-C).", "pydefect, finite-size charge corrections, 10 runs: 2 to 4 s each on 4 vCPUs (AMD EPYC), summing to 37 s.", "Its runs, timed or not, include those on the perfect crystal, and any on an element, but not those behind its hull of competing phases."]}}